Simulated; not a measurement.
{"formula": "C9H4OF4", "space_group": "P1", "property": "band gap", "method": {"name": "HSE06, without phonons or spin–orbit coupling, but for the values that name the coupling", "program": "dft", "known_error": "In our tests on crystals of molecules or rare-gas atoms, HSE06's gap was 2 to 4.6 eV narrower than our G₀W₀'s and 3.8 narrower than one measured band gap, though 0.3 above one edge of absorption."}, "notes": ["Coordinates of k are in the reciprocal axes of the conventional cell."], "values": {"band_gap_eV": 4.38, "gap_type": "direct", "valence_top_at": "zone-boundary point k = (0, 0, 0.5)", "conduction_bottom_at": "zone-boundary point k = (0, 0, 0.5)", "least_direct_gap_eV": 4.38, "band_gap_with_spin_orbit_eV": 4.38}, "structure": {"cell": {"a": 3.805, "b": 6.165, "c": 8.164, "alpha": 104.58, "beta": 91.89, "gamma": 91.63}, "sites": [["C", "1a", 0, 0, 0], ["C", "1a", 0.0043, 0.955, 0.7022], ["C", "1a", 0.0075, 0.339, 0.2278], ["C", "1a", 0.1918, 0.8995, 0.1078], ["C", "1a", 0.2, 0.2396, 0.3367], ["C", "1a", 0.2857, 0.0157, 0.2721], ["C", "1a", 0.3152, 0.3607, 0.501], ["C", "1a", 0.4237, 0.4636, 0.6399], ["C", "1a", 0.91, 0.2226, 0.0639], ["H", "1a", 0.2893, 0.9812, 0.7106], ["H", "1a", 0.5225, 0.5581, 0.7615], ["H", "1a", 0.9266, 0.8214, 0.5911], ["H", "1a", 0.8777, 0.1099, 0.6978], ["O", "1a", 0.8927, 0.8748, 0.8452], ["F", "1a", 0.2936, 0.6897, 0.0495], ["F", "1a", 0.4729, 0.9135, 0.3693], ["F", "1a", 0.7155, 0.3226, 0.9669], ["F", "1a", 0.9071, 0.5489, 0.2838]], "relaxed_in": "r²SCAN+rVV10", "starting_structure": "a measured one from the Crystallography Open Database"}, "ground_state": {"method": "r²SCAN+rVV10", "program": "dft", "energy_above_hull_meV_per_atom": 479, "band_gap_eV": 3.62, "magnetic_order": "none"}, "notes_on_the_results": {"notes": ["Spin–orbit coupling doesn't change the gap in r²SCAN on this structure, and so is taken not to change HSE06's.", "The remaining notes are on the crystal's structure and ground state.", "Its volume ends 7% smaller than in the measured structure from which it began. The calculation leaves out thermal and zero-point expansion."]}, "run_times": {"this_property": ["HSE06 single point with band energies (18 atoms, 30 k-points, bands at 6 k-points): 13 s on 16 vCPUs (AMD EPYC).", "r²SCAN single point (18 atoms, 60 k-points): 11 s on 4 vCPUs (AMD EPYC).", "r²SCAN single point (18 atoms, 216 k-points): 12 s on 16 vCPUs (AMD EPYC).", "r²SCAN single point with band energies, 3 runs (18 atoms, 60 k-points): from 7 s (bands at 32 k-points) to 10 s (bands at 214 k-points) on 16 vCPUs (AMD EPYC), summing to 24 s.", "r²SCAN+SOC single point with band energies (18 atoms, 60 k-points, with a search for the band edges over many further k-points): 22 s on 16 vCPUs (AMD EPYC).", "Together these used 20 vCPU-minutes.", "Of these, the runs added for a study of the band edges with spin–orbit coupling (methods run: r²SCAN, r²SCAN+SOC) used 16 vCPU-minutes.", "A calculation may also rest on runs that weren't added for it."]}}